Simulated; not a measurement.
{"formula": "EuZn2Ge2", "space_group": "I4/mmm", "property": "magnetic ground state among collinear orders", "method": {"name": "r²SCAN", "program": "dft", "known_error": "On compounds whose moments are Eu's in our tests, it told rightly whether a magnet has a net moment or is an antiferromagnet in 40 of 65, gave a net moment to 25 of the 51 antiferromagnets, and gave moments to all 6 that have no magnetic order. Its competing phases and elements may have used one too. Put on one zero, their energies agreed within 0.13 meV per atom in nine of ten, but about one magnetic run in fifty ended in another state."}, "notes": ["The moments are spins alone, and a site's is that within a sphere whose radius is about 0.4 of its atom's shortest bond.", "The polarisation is averaged over about 0.1 eV.", "Eu's filled 4f levels lie too high, and can add states of one spin at the Fermi level, so the polarisation may be far too large.", "A real form can lie above another if it is made at high pressure or temperature. DFT can also misrank two forms, as r²SCAN puts rutile above anatase, and hcp Co above bcc.", "r²SCAN puts Eu's filled 4f levels too high, which narrows the gap of a compound of divalent Eu or closes it, and its volume can be 5% too small.", "r²SCAN can choose the wrong magnetic order in a metal."], "caution": "Some of these results are doubtful; see the notes after them.", "structure": {"cell": {"a": 4.302, "c": 10.554}, "sites": [["Eu", "2a", 0, 0, 0], ["Zn", "4d", 0, 0.5, 0.25], ["Ge", "4e", 0, 0, 0.3812]], "relaxed_in": "r²SCAN", "starting_structure": "a calculated one from the Materials Project"}, "values": {"magnetic_order": "ferromagnetic", "kind_of_order_is_decided_in_this_method": true, "net_moment_μB_per_formula_unit": 6.99, "magnetisation_T": 0.83, "site_moments_μB": {"Eu": 6.86}, "spin_polarisation_at_fermi_level_percent": 47, "list_of_orders": [{"order": "parallel spins", "energy_meV_per_magnetic_atom": 0}, {"order": "spins opposed in none of the Eu–Eu pairs at 4.30 Å and 2/3 at 6.09 Å", "energy_meV_per_magnetic_atom": 5.5}, {"order": "spins opposed in half of the Eu–Eu pairs at 4.30 Å and 2/3 at 6.09 Å", "energy_meV_per_magnetic_atom": 6.4}, {"order": "spins opposed in all of the Eu–Eu pairs at 4.30 Å and 1/3 at 6.09 Å", "energy_meV_per_magnetic_atom": 12.2}]}, "measured": ["The measured magnetic order is antiferromagnetic, by magnetic susceptibility, at low temperature (Kranenberg et al., Journal of Solid State Chemistry, 2002).", "A real order can be non-collinear, or repeat over a longer distance than any of the few arrangements that are calculated.", "Measured: saturation moment per atom 1.32 μB (powder, in a saturating field, 2 K, magnetization at 5.5 T)."], "ground_state": {"method": "r²SCAN", "program": "dft", "energy_above_hull_meV_per_atom": 6}, "notes_on_the_results": {"notes": ["By their coarse meshes of k-points, the list's energies can be several meV off.", "The crystal lies 6 meV per atom above another structure of this formula, one from the Materials Project in space group P4/nmm.", "This is the lowest state found from five collinear starts. The list's distances and energies, per Eu, are from rougher runs with fewer k-points, on the structure relaxed from parallel spins. With the two compared states relaxed and with the full k-points, the best other state lies 5.6 meV per Eu higher."]}}